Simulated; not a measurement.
{"formula": "Zn2SnS4", "space_group": "P-42m", "property": "elastic stiffness", "method": {"name": "r²SCAN, from the stresses under strains of about 1% with the atoms relaxed, at 0 K", "program": "dft", "known_error": "In our tests of r²SCAN on semiconductors and insulators without moments, the bulk modulus was typically 6% from the measured one (167 crystals), and the shear modulus 4%, mostly too high (57)."}, "notes": ["The constants are the independent ones, in Voigt's notation, with x along a and y in the plane of a and b.", "The first three moduli are a polycrystal's, as Hill's means of Reuss's and Voigt's bounds, and they give the sound speeds and the Debye temperature. The hydrostatic bulk modulus is a single crystal's, in the limit of zero pressure. The minimum conductivity is Cahill's estimate of what vibrations alone would carry in the same solid fully disordered, at high temperature, and isn't the crystal's.", "An elastically stable crystal can still have unstable vibrations.", "The values leave out spin–orbit coupling.", "The remaining notes are on the crystal's structure and ground state.", "The gap in r²SCAN is typically 20 to 30% too narrow, by our tests."], "caution": "The crystal's structure or ground state is in some doubt; see the notes after the results.", "values": {"bulk_modulus_GPa": 49.5, "shear_modulus_GPa": 28.2, "young_modulus_GPa": 71.0, "poisson_ratio": 0.26, "elastically_stable": true, "elastic_constants_GPa": {"C11": 70.5, "C12": 32.1, "C13": 41.9, "C33": 74.9, "C44": 43.8, "C66": 34.5}, "density_g_per_cm3": 4.02, "hydrostatic_bulk_modulus_GPa": 49.2, "bulk_modulus_bounds_GPa": [49.2, 49.7], "shear_modulus_bounds_GPa": [25.2, 31.1], "universal_anisotropy_index": 1.2, "bulk_over_shear_modulus": 1.76, "young_moduli_along_x_y_z_GPa": [45.5, 45.5, 40.7], "linear_compressibilities_along_x_y_z_per_TPa": [7.91, 7.91, 4.5], "longitudinal_sound_speed_km_per_s": 4.65, "transverse_sound_speed_km_per_s": 2.65, "mean_sound_speed_km_per_s": 2.94, "debye_temperature_K": 311, "minimum_lattice_thermal_conductivity_W_per_m_K": 0.7}, "structure": {"cell": {"a": 5.417, "c": 5.317}, "sites": [["Zn", "2e", 0.5, 0, 0], ["Sn", "1b", 0.5, 0.5, 0.5], ["S", "4n", 0.2352, 0.2352, 0.2534]], "relaxed_in": "r²SCAN", "starting_structure": "a calculated one from the Alexandria database"}, "ground_state": {"method": "r²SCAN", "program": "dft", "energy_above_hull_meV_per_atom": 48, "magnetic_order": "none"}, "notes_on_the_results": {"notes": ["The remaining notes are on the crystal's structure and ground state.", "Another structure of this formula, one built by analogy in space group I-42m, lies 5 meV per atom below the crystal."]}, "run_times": {"this_property": ["r²SCAN relaxation in a fixed cell for the elastic constants, 4 runs (7 atoms, 128 k-points, 5 steps): 31 to 43 s each on 4 vCPUs (Intel Xeon), summing to 2.5 min."]}}